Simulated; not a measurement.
{"formula": "BaMn2V2O8", "space_group": "R-3", "property": "refractive index and optical absorption", "method": {"name": "r²SCAN+U by independent particles, moved to HSE06's gap, without excitons, local fields, phonons or spin–orbit coupling", "program": "dft", "known_error": "We have no test on magnets, and in our tests on 54 other crystals with direct gaps over 1.2 eV, it missed the refractive index measured below the gap by 3% on average."}, "notes": ["In a magnet one shift for all transitions is crude, and those within an ion's own shell, which colour many such crystals, are missing.", "The onsets share the error of HSE06's gap. In our tests on 44 magnetic insulators of 3d metals, HSE06 missed the measured gap, mostly an edge of absorption, by 0.7 eV on average, and was usually too wide.", "Coordinates of k are in the reciprocal axes of the conventional cell.", "The remaining notes are on the crystal's structure and ground state.", "In our tests on oxides of divalent Mn or Ni, the gap in r²SCAN with a U was mostly too narrow, by up to 1.8 eV.", "r²SCAN+U can choose the wrong magnetic order, or give one to a crystal that really has none."], "caution": "The crystal's structure or ground state is in some doubt; see the notes after the results.", "structure": {"cell": {"a": 5.184, "c": 22.312}, "sites": [["Ba", "3a", 0, 0, 0], ["Mn", "6c", 0, 0, 0.1739], ["V", "6c", 0, 0, 0.4211], ["O", "6c", 0, 0, 0.3468], ["O", "18f", -0.003, 0.3548, 0.7781]], "relaxed_in": "r²SCAN+U (U = 1.7 eV on Mn and 1 eV on V)", "starting_structure": "a calculated one from the Open Quantum Materials Database"}, "values": {"refractive_index_at_long_wavelengths": 2.11, "electronic_permittivity": 4.44, "refractive_index_at_589_nm": 2.2, "refractive_index_at_589_nm_by_polarisation": {"across c": 2.2, "along c": 2.19}, "birefringence_at_long_wavelengths": 0.005, "birefringence_at_589_nm": 0.014, "abbe_number": 16, "onset_of_direct_absorption_at_1_per_μm_eV": 3.5, "onset_above_band_gap_eV": 0.02, "onset_of_direct_absorption_at_10_per_μm_eV": 3.8, "direct_absorption_at_589_nm_per_μm": 0, "efficiency_of_an_ideal_solar_cell_0.5_μm_thick_by_direct_absorption_percent": 1.3}, "ground_state": {"method": "r²SCAN+U", "program": "dft", "energy_above_hull_meV_per_atom": 12, "magnetic_order": "antiferromagnetic"}, "notes_on_the_results": {"notes": ["Every transition is moved up by 0.99 eV, which makes the least direct gap 3.50 eV, as in HSE06. The band gap in HSE06 is 3.48 eV, and without phonons nothing is absorbed between the two.", "The transition across r²SCAN+U's least direct gap, at a point near k = (0.65, −0.31, 0.23), is weak: its Kane energy 2|p|²/m is 0.27 eV, as a mean over polarisations (0.40 across c and 0.00 along c). No transition at that point up to 3.0 eV higher has a mean Kane energy of 1 eV.", "The polarisations' onsets lie close together: their spread, from where one reaches 1 per μm to where all do, is 0.07 eV.", "Up to 11 eV, the mean ε₂, smoothed by 0.1 eV, has peaks of 4.7 at 4.1 eV, 5.5 at 5.3 eV, 4.9 at 7.1 eV and 6.5 at 8.6 eV.", "The remaining notes are on the crystal's structure and ground state.", "The crystal lies 12 meV per atom above another structure of this formula, a measured one (COD 2002586) in space group I4_1/acd."]}, "run_times": {"this_property": ["HSE06 single point with band energies (13 atoms, 49 k-points, bands at 6 k-points, spin-polarised): 51 s on 16 vCPUs (AMD EPYC).", "r²SCAN+U single point with independent-particle optics (13 atoms, 196 k-points, 121 bands, k·p interpolation between the k-points, spin-polarised): 53 s on 16 vCPUs (AMD EPYC).", "r²SCAN+U single point with independent-particle optics (13 atoms, 196 k-points, 1 k-point for the optics, 46 empty bands, spin-polarised): 29 s on 16 vCPUs (AMD EPYC).", "Together these used 35 vCPU-minutes."]}}